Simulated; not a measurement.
{"formula": "NiGaCrO4", "space_group": "P4_122", "property": "orbital make-up of the electronic states", "method": {"name": "r²SCAN+U (U = 2.4 eV on Ni and 1 eV on Cr), with Löwdin's projections of the states", "program": "our DFT code", "known_error": "In our tests on eleven compounds of Cr to Ni, VASP's U, which acts on other orbitals than our DFT code's, gave the d states 1 to 9 points more of the valence edge, in one made the lowest empty state another band's, and moved the d states' centre up by up to 0.4 eV and the anion's p down by up to 0.6 in the five where those were compared, while another choice of orbitals often changes a share by 10 to 60% of itself."}, "notes": ["Our DFT code projects the states on free atoms' orbitals, made orthogonal by Löwdin's method, and our own script averages over energy, so counts and shares are approximate.", "A shell's centre is the mean energy of the middle 80% of its filled states, over all its element's atoms, and its marks are the means around their 10% and 90% points. Its count includes its share of the bonds, so a formally empty shell has one too.", "What a shell has below the lowest energy that is counted, as in the 2s bands of N, O and F, is left out, so its count can be short.", "Energies are from the valence-band top, and states are counted down to −12 eV, or −17 for Ga 4s. A shell may have gaps between its marks, so its centre is a mean and needn't be a level. Weight in a distant band can pull a mark far out, and the centre too.", "The U lowers the filled states of the shell that it acts on and raises the empty ones, so these figures depend on its size.", "The shares of the highest filled and the lowest empty state are means over any states that are degenerate with them. Those within 0.3 eV can differ, since a flatter band nearby can outweigh that state.", "The rest of the states lies in shells that aren't named, such as most elements' outer s, or in no orbital, as between the atoms. At the lowest empty state it is so large that the named shells are a poor description. Most metals' empty p shells aren't projected on, so their neighbours' counts and shares take in part of that weight.", "The remaining notes are on the crystal's structure and ground state.", "In our tests on oxides, the gap in r²SCAN with a U missed measured ones by 0.5 eV on average, and was about as often too wide as too narrow.", "r²SCAN+U can choose the wrong magnetic order, or give one to a crystal that really has none."], "values": {"filled_shells": {"Ni 3d": {"electrons_per_atom": 8.2, "centre_eV": -2.62, "lower_mark_eV": -5.3, "upper_mark_eV": -0.9}, "Ga 4s": {"electrons_per_atom": 0.5, "centre_eV": -6.53, "lower_mark_eV": -7.5, "upper_mark_eV": -3.0}, "Ga 4p": {"electrons_per_atom": 0.8, "centre_eV": -4.58, "lower_mark_eV": -6.2, "upper_mark_eV": -1.6}, "Cr 3d": {"electrons_per_atom": 4.1, "centre_eV": -2.13, "lower_mark_eV": -5.4, "upper_mark_eV": -0.2}, "O 2p": {"electrons_per_atom": 5.1, "centre_eV": -3.53, "lower_mark_eV": -6.0, "upper_mark_eV": -1.0}}, "shares_within_0.3_eV_of_the_valence_band_top_percent": {"Cr 3d": 44, "O 2p": 43, "Ni 3d": 9, "Ga 4p": 1, "the rest": 3}, "shares_within_0.3_eV_of_the_conduction_band_bottom_percent": {"Cr 3d": 49, "Ni 3d": 13, "O 2p": 12, "Ga 4s": 8, "Ga 4p": 4, "the rest": 14}, "shares_of_the_highest_filled_state_percent": {"O 2p": 49, "Cr 3d": 37, "Ni 3d": 11, "the rest": 2}, "shares_of_the_lowest_empty_state_percent": {"Cr 3d": 25, "Ga 4s": 21, "O 2p": 6, "Ni 3d": 5, "Ga 4p": 2, "the rest": 40}}, "structure": {"cell": {"a": 5.854, "c": 8.258}, "sites": [["Ni", "4a", 0, 0.247, 0], ["Ga", "4c", 0.2503, 0.2503, 0.375], ["Cr", "4b", 0.5, 0.2481, 0], ["O", "8d", 0.0121, 0.2583, 0.7508], ["O", "8d", 0.2579, 0.4904, 0.9912]], "relaxed_in": "r²SCAN+U (U = 2.4 eV on Ni and 1 eV on Cr)", "starting_structure": "a calculated one from the Open Quantum Materials Database"}, "ground_state": {"method": "r²SCAN+U", "program": "our DFT code", "energy_above_hull_meV_per_atom": 0, "magnetic_order": "antiferromagnetic"}, "run_times": {"this_property": ["Our DFT code, r²SCAN+U single point with density of states (56 atoms, 3×3×3 k-mesh, 7×7×7 k-mesh for the density of states, spin-polarised): 8.0 min on 16 vCPUs (AMD EPYC)."]}}